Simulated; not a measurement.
{"film": "amorphous Ga–Zn oxide (Ga:Zn = 1:5)", "defect": "one N in place of an O", "series": "N atoms in place of O in amorphous Ga–Zn oxide (Ga:Zn = 1:5), from site to site", "method": "Plane-wave PAW DFT in our DFT code, at the one k-point (¼, ¼, ¼) and at the film's own fixed lattice. r²SCAN found the structures, with the middle of a smooth cutoff at 330 eV in the searches and then at 540 eV. HSE06, DD-PBE0 and HISS are single points at those structures, at 510 eV. DD-PBE0 has 1/ε∞ = 0.288 of exact exchange, by the film's calculated ε∞, and HISS is a double range-separated hybrid. An even number of electrons was relaxed without spin, and then tested for a lower magnetic state in r²SCAN, but not in the hybrids. \"HSE06, relaxed\" is no single point, but has each structure converged again in HSE06. At each charge DFT relaxed starting structures about the site. Where a first round of those gave a form of the wanted sort, with an even number of electrons, a learned potential proposed more. The lowest form of that sort was taken, which needn't be the lowest in the cell. Where hops were searched, it then settled, step by step, into any lower minimum that it reaches with its charge kept, either over less than 0.2 eV or, if that minimum is no hop away, by a way no higher than its lowest hop. The film wasn't annealed about it. At −1 it's the ion N³⁻ at the chosen O's site, or within 2.5 Å of it. At 0 that N has one hole, and at +1 it's bonded to a neighbouring O, wherever the two then lie. A lone N with two holes, or one that is bonded to several O, wasn't searched. A single hole counts as trapped if two atoms have at least 0.45 of its spin in r²SCAN, by Hirshfeld's moments. r²SCAN tends to spread a hole, and to distort the film too little about it. It may find none where a hybrid would, and the hybrids' single points may bind one too weakly. That, or a missed form, would make the correlation energy U too low. A formation energy has the Fermi level at the same method's conduction edge, counts N from ½N₂ and O from ½O₂ at rest, and has Kumagai and Oba's correction for a charge's images. A level (q/q′) is the Fermi level at which those charges' lowest forms tie. Unless they say otherwise, levels are counted from the same method's conduction edge in the perfect cell, with its atoms at rest, so a positive one is in the band. The valence edge is that cell's highest filled level, and a level under it means that the holes would rather be in the band. Two charges' forms may lie at different places, and what is calculated from both then includes the energy of that move. The edges are from a 2×2×2 mesh through Γ. Electrons that spread over more than a quarter of the atoms are the band's, and give no value. Atoms' charges and spins, lengths and harmonic wavenumbers are r²SCAN's, the last with all but the defect's own atoms held. A free energy adds the ideal gases, those atoms' modes and an O₂'s spin states, less the chosen O's three modes for each O of the film that those atoms include or replace, and no other change in the film's vibrations or edges. To see whether the glass itself had relaxed, each of r²SCAN's forms was undone and relaxed, which can miss a gain. A form one hop away wasn't, and may include one. It's the end of a hop that was recorded, and others may end lower. In, Ga and Zn count as bonded to O, F or N within 2.65, 2.35 and 2.5 Å, and to Cl within 0.35 more. Two anions are bonded within 2.1 Å, or 2.3 with Cl. A metal's count of O leaves out an added O₂. Its bond to O is broken or made if it passes that length by 0.15 Å on both sides. Coordinates are in Å from the middle of the defect's anions, or from the O that has most of a lone hole, as are a form's distances to the chosen site and to other forms. The film's change leaves out any atom that is added or taken out, with its bonds.", "film's_making": "The film is modelled by 7 cubic, periodic and stoichiometric cells of 150 atoms, with no surface and no hydrogen of their own. A learned potential cooled each from a melt, at 30 K/ps from 1,900 to 700 K, at no pressure. Most compositions were cooled more slowly, but those like this one then tend to crystallise. 1 more of this film's cells was dropped for beginning to crystallise. r²SCAN relaxed the cells to zero pressure, though a cube keeps a shear stress of about 1 GPa, and aged them: it put a vacancy (neutral, and +2) or a proton at each O, or a hydride beside each metal atom, relaxed, undid that and relaxed again, and kept any form that was over 0.04 eV lower with no O–O or metal–metal bond. A wider search can still find lower ones. A sputtered or ALD film isn't made so, and its structure may differ.", "known_errors": "At 30 sites of ten such defects in three compositions, r²SCAN's search was repeated with up to twice the starts and other random shakes. Of their 55 forms, 51 kept their energy within 0.05 eV. The other four differed by 0.3 to 0.5 eV (20 to 35% of r²SCAN's mean gap), two each way, so a search can miss a lower form. In cells four times as large, relaxed again in r²SCAN at the lower cutoff and with no new search, 55 formation energies moved by 0.13 eV, and 39 levels by 0.12 (root mean squares; both about 9% of that gap). Those of charged added O, of two holes and of two trapped electrons moved by up to 0.5. At the same structures, 16 r²SCAN levels differed in VASP by 0.04 eV, and 47 formation energies by 0.08 (root mean squares; 3 and 6% of that gap). From each method's conduction edge, 27 two-electron levels of added O, and of N, F or Cl in an O's place, lay on average 0.60 eV higher in r²SCAN than in the RPA with G₀W₀'s edge, and 0.42 higher in HSE06 (20 and 14% of G₀W₀'s gap). DD-PBE0's and HISS's differed from the RPA's by 2 and 4% of it (root mean squares).", "lab_check": "No energy or level of this defect in an amorphous film was compared with a measurement, so those and their trends with composition are unchecked. In crystals, the enthalpies of making Zn₃N₂, GaN and InN from their metals' oxides and N₂, with O₂ given off, were compared with measured ones, at 298 K and with r²SCAN's harmonic modes. HSE06's were 8% too low (0.39 eV for each N; a root mean square), which misses our bar of 0.2 eV, DD-PBE0's 8%, r²SCAN's 6% and HISS's 3%. HSE06's changes between metals were off by 22% of the measured changes, within our bar of 50%. In crystalline ZnO, the (0/−1) level's depth under the conduction edge was compared with a measured optical threshold. HSE06's was 45% too shallow (0.95 eV), which misses our bar of 0.3 eV, r²SCAN's 72%, DD-PBE0's 30% and HISS's 27%, though a threshold can overstate a level's depth. There HSE06 puts most of the neutral form's hole on N, as is observed. The level's change between oxides is unchecked. HSE06's gap of amorphous InGaZnO₄ is 21% under measured ones, and DD-PBE0's and HISS's are 8 to 9% over.", "cell": {"atoms": "Ga12 Zn60 O78", "side_Å": 12.46, "film's_density_g/cm³": 5.27}, "site": "cell 4, site 130 (GaZn3), an O that was chosen at random, apart from its cell's others", "that_O_in_the_perfect_film": {"its_metals_(and_how_many_O_each_has)": "Ga at 1.84 Å (4 O), Zn at 1.96 Å (4 O), Zn at 2.06 Å (4 O), Zn at 2.15 Å (4 O)", "Bader_charge_e": -1.3, "electron's_potential_energy_over_the_mean_at_O_eV": -0.46, "atoms_within_3.5_Å_of_it_xyz": "O 0.00 0.00 0.00; Ga -0.89 -1.33 0.89; Zn 0.20 -0.27 -1.93; Zn -0.31 1.96 0.54; Zn 2.04 -0.60 0.27; O 0.46 -1.97 1.94; O 2.50 0.39 -1.36; O -0.35 -1.97 -2.39; O -2.20 2.22 -0.02; O 1.25 2.88 -0.25; O -0.45 1.90 2.50; O 0.44 1.34 -2.86; O -2.28 -1.08 2.09; Ga 1.79 2.08 -1.79; O -1.87 -2.72 0.13; O 2.11 -2.63 -0.37; O 2.72 -0.25 2.05"}, "cell's_gap_eV": {"r²SCAN": 1.33, "HSE06": 2.53, "DD-PBE0": 3.6, "HISS": 3.41, "HSE06, relaxed": 2.57}, "calculated_static_permittivity_in_the_correction": 11.1, "charges": [{"charge": "+1", "starting_structures": "33, of which 3 shared their charge with a band, or had no bond to hold it", "it_is": "N bonded to an O", "bonds": ["O–N at 1.526 Å"], "its_anions": [{"atom": "O", "its_metals_(and_how_many_O_each_has)": "Ga at 1.94 Å (4 O), Zn at 2.18 Å (4 O)", "Bader_charge_e": -0.9}, {"atom": "N", "its_metals_(and_how_many_O_each_has)": "Ga at 1.94 Å (3 O), Zn at 1.98 Å (2 O), Zn at 1.99 Å (2 O)", "Bader_charge_e": -0.89}], "from_the_chosen_site_Å": 1.81, "film's_change": {"furthest_move": "O by 1.17 Å", "move_over_0.5_Å": "4 O and 1 Zn", "bonds_broken": "3 Zn–O", "bonds_made": "1 Ga–O and 3 Zn–O"}, "atoms_within_3.5_Å_xyz": "O -0.69 0.32 -0.07; N 0.69 -0.32 0.07; Zn 1.78 1.02 1.06; Ga 0.51 -2.02 0.99; Zn 1.55 -0.93 -1.61; Ga -1.26 1.74 -1.26; Zn -1.96 -0.65 1.42; O -0.77 -1.88 2.33; O 1.24 1.18 2.86; O 2.09 0.59 -2.61; O -2.17 0.87 2.57", "its_own_atoms'_wavenumbers_cm⁻¹": [778, 611, 548, 434, 323, 175], "formation_energy_eV": {"r²SCAN": 5.91, "HSE06": 6.16, "DD-PBE0": 6.71, "HISS": 6.92, "HSE06, relaxed": 6.2}, "of_which_the_images'_correction_in_r²SCAN_eV": 0.12, "to_add_for_a_free_energy_eV": {"against": "1 bar of N₂ and 0.2 bar of O₂", "100 °C": -0.08}}, {"charge": "0", "starting_structures": "8, of which 1 shared their charge with a band, or had no bond to hold it", "its_anions": [{"atom": "N", "its_metals_(and_how_many_O_each_has)": "Ga at 1.86 Å (3 O), Zn at 1.92 Å (3 O), Zn at 1.97 Å (3 O)", "Bader_charge_e": -1.16, "spin": 0.74}], "atoms_with_at_least_0.1_of_the_hole's_spin": [{"atom": "N", "its_metals_(and_how_many_O_each_has)": "Ga at 1.86 Å (3 O), Zn at 1.92 Å (3 O), Zn at 1.97 Å (3 O)", "Bader_charge_e": -1.16, "spin": 0.74, "is_the_defect's_own_atom": true}], "from_the_chosen_site_Å": 0.41, "film's_change": {"furthest_move": "O by 0.48 Å", "bonds_made": "1 Zn–O"}, "atoms_within_3.5_Å_xyz": "N 0.00 0.00 0.00; Ga -0.66 -1.48 0.91; Zn 0.60 -0.45 -1.77; Zn 0.03 1.84 0.70; Zn 2.49 -0.92 0.46; O 0.94 -1.93 1.72; O -1.88 2.18 0.15; O 2.80 0.19 -1.12; O 0.86 1.16 -2.77; O 1.60 2.78 -0.10; O 0.15 -2.12 -2.40; O -0.09 1.81 2.66; O -1.97 -1.34 2.22; Ga 2.12 1.92 -1.62; O -1.56 -2.95 0.24", "formation_energy_eV": {"r²SCAN": 4.58, "HSE06": 4.71, "DD-PBE0": 4.72, "HISS": 4.8, "HSE06, relaxed": 4.73}}, {"charge": "−1", "starting_structures": "25", "it_is": "a nitride ion", "its_anions": [{"atom": "N", "its_metals_(and_how_many_O_each_has)": "Ga at 1.83 Å (3 O), Zn at 1.88 Å (2 O), Zn at 1.96 Å (3 O), Zn at 1.99 Å (3 O)", "Bader_charge_e": -1.55}], "from_the_chosen_site_Å": 0.11, "film's_change": {"furthest_move": "Zn by 0.71 Å", "move_over_0.5_Å": "1 Zn and 1 O", "bonds_broken": "1 Zn–O"}, "atoms_within_3.5_Å_xyz": "N 0.00 0.00 0.00; Ga -0.93 -1.28 0.92; Zn -0.16 -0.34 -1.84; Zn -0.35 1.88 0.46; Zn 1.94 -0.46 0.13; O 0.28 -2.19 2.04; O -0.53 1.88 2.45; O 0.56 1.10 -2.89; O 2.83 0.68 -1.20; O 1.14 2.95 -0.36; O -2.26 2.27 -0.09; O -0.58 -2.08 -2.47; Ga 1.77 2.07 -1.83; O 2.05 -2.51 -0.53; O -1.96 -2.63 0.08; O 2.70 -0.34 1.94; O -2.37 -1.12 2.11", "its_own_atoms'_wavenumbers_cm⁻¹": [712, 611, 494], "highest_filled_Kohn–Sham_level,_where_it's_over_the_valence_edge_and_lies_at_the_defect,_from_the_conduction_edge_eV": {"HSE06": -2.06, "DD-PBE0": -3.1, "HISS": -2.85, "HSE06, relaxed": -2.08}, "formation_energy_eV": {"r²SCAN": 3.49, "HSE06": 3.25, "DD-PBE0": 2.83, "HISS": 3.08, "HSE06, relaxed": 3.23}, "of_which_the_images'_correction_in_r²SCAN_eV": 0.15, "to_add_for_a_free_energy_eV": {"against": "1 bar of N₂ and 0.2 bar of O₂", "100 °C": -0.04}}], "between_the_charges'_forms_in_r²SCAN_Å": {"+1 and 0": 1.4, "+1 and −1": 1.9, "0 and −1": 0.5}, "levels_from_the_conduction_edge_eV": {"(+1/−1)": {"r²SCAN": -1.21, "HSE06": -1.46, "DD-PBE0": -1.94, "HISS": -1.92, "HSE06, relaxed": -1.49}, "(+1/0)": {"r²SCAN": -1.33, "HSE06": -1.45, "DD-PBE0": -1.98, "HISS": -2.12, "HSE06, relaxed": -1.47}, "(0/−1)": {"r²SCAN": -1.08, "HSE06": -1.46, "DD-PBE0": -1.89, "HISS": -1.73, "HSE06, relaxed": -1.5}}, "those_levels_over_the_valence_edge_eV": {"(+1/−1)": {"r²SCAN": 0.12, "HSE06": 1.08, "DD-PBE0": 1.67, "HISS": 1.48, "HSE06, relaxed": 1.08}, "(+1/0)": {"r²SCAN": 0.0, "HSE06": 1.08, "DD-PBE0": 1.62, "HISS": 1.29, "HSE06, relaxed": 1.09}, "(0/−1)": {"r²SCAN": 0.25, "HSE06": 1.07, "DD-PBE0": 1.71, "HISS": 1.68, "HSE06, relaxed": 1.07}}, "correlation_energy_U,_the_second_electron's_level_less_the_first's_eV": {"r²SCAN": 0.25, "HSE06": -0.01, "DD-PBE0": 0.09, "HISS": 0.39, "HSE06, relaxed": -0.03}, "stablest_of_these_charges_at_the_conduction_edge,_before_any_hop": {"r²SCAN": "−1", "HSE06": "−1", "DD-PBE0": "−1", "HISS": "−1", "HSE06, relaxed": "−1"}, "those_methods_agree_on_it": true, "formation_energy_of_this_site's_bare_vacancy,_before_any_settling_elsewhere,_by_charge_eV": {"+2": {"r²SCAN": 4.73, "HSE06": 5.21, "DD-PBE0": 6.19, "HISS": 6.36, "HSE06, relaxed": 5.28}, "0": {"r²SCAN": 3.65, "HSE06": 3.51, "DD-PBE0": 3.6, "HISS": 3.95, "HSE06, relaxed": 3.53}}, "energy_of_filling_it_from_½N₂,_with_electrons_at_the_conduction_edge_eV": {"from charge 0 to −1": {"r²SCAN": -0.15, "HSE06": -0.26, "DD-PBE0": -0.76, "HISS": -0.88, "HSE06, relaxed": -0.3}, "from charge +2 to −1": {"r²SCAN": -1.24, "HSE06": -1.96, "DD-PBE0": -3.36, "HISS": -3.28, "HSE06, relaxed": -2.06}}, "note_on_the_runs": "A run of rough relaxations has up to four, with the time of all and the steps of the longest.", "run_times": ["rough r²SCAN relaxations of a search, in our DFT code, 33 runs (150 atoms): 74 to 1,364 s each on 4 vCPUs (AMD EPYC, Intel Xeon).", "relaxations with a learned potential, and not DFT, 2 runs (150 atoms): 5 s each on one shared H100.", "r²SCAN relaxation and single point, in our DFT code, 4 runs (150 atoms): 141 to 667 s each on 8 vCPUs (AMD EPYC, Intel Xeon).", "single points in HSE06, DD-PBE0, HISS, with the search for lower states, in our DFT code, 3 runs (150 atoms): 50 to 98 s each on one H100.", "HSE06 relaxation and single point, in our DFT code, 3 runs (150 atoms): 22 to 52 s each on one H100.", "r²SCAN force constants by finite differences, in our DFT code, 3 runs (150 atoms): 230 to 609 s each on 8 vCPUs (AMD EPYC, Intel Xeon).", "the molecule N₂ in each method, with its modes, in our DFT code (2 atoms): 271 s on 8 vCPUs (AMD EPYC 9755).", "the molecule O₂ in each method, in our DFT code (2 atoms): 270 s on 8 vCPUs (AMD EPYC).", "rough r²SCAN relaxations of a search, in our DFT code (150 atoms): 7 s on one H200.", "r²SCAN relaxation and single point, in our DFT code (150 atoms): 11 s on one H200.", "single points in HSE06, DD-PBE0, HISS, with the search for lower states, in our DFT code (150 atoms): 37 s on one H200.", "HSE06 relaxation and single point, in our DFT code (150 atoms): 18 s on one H200.", "single points in r²SCAN, HSE06, DD-PBE0, HISS, with the search for lower states, in our DFT code (150 atoms): 104 s on one H200.", "single points in HSE06, with the search for lower states, in our DFT code (150 atoms): 29 s on one H200."]}